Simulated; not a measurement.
{"formula": "CaBr2·6H2O", "space_group": "P321", "property": "point defect", "of": {"defect": "Tm on Ca's site"}, "method": {"name": "HSE06 supercell at one k-point, with the atoms held where r²SCAN+rVV10 left them after a search in PBEsol, and corrected for its size, with the 4f electrons of Tm held in the core, as many as Tm³⁺ has", "program": "VASP 6.6.1, with our DFT code for the band gap and the permittivities, and pydefect 0.10.1 for the correction", "known_error": "This sort of defect wasn't checked systematically, but donors' levels deeper than 0.1 eV were 0.3 eV from measured ones on average, and anion vacancies' 0.5 eV; any level at which the 4f shell of Tm gains or loses an electron is missing, and so is any charge that needs one."}, "notes": ["Charges from +1 to −1 were calculated, in a supercell of 126 atoms whose images lie 11.2 Å apart. There, at one mean-value k-point, away from Γ, VASP relaxed eleven defect structures with PBEsol, and then, with r²SCAN+rVV10, the best at each charge that the defect held. A relaxation stops, often at its first step in the second functional, once it is predicted to gain under 4 meV more in the first or 8 meV in the second, and that gain is counted. One that runs out of steps may have up to 50 meV left. The size correction (after Kumagai and Oba) uses a static permittivity of 5.4 to 9.3 by axis.", "This Tm has its usual valence at a charge of +1, so at −1 the last electrons may be trapped on the host's atoms beside it. Only the nearest neighbours are listed, so longer bonds may be left out.", "The remaining notes are on the crystal's structure and ground state.", "The gap in r²SCAN+rVV10 is typically 20 to 30% too narrow, by our tests."], "caution": "Some of these results are doubtful; see the notes after them.", "structure": {"cell": {"a": 8.053, "c": 3.903}, "sites": [["Ca", "1a", 0, 0, 0], ["O", "3e", 0.3015, 0, 0], ["O", "3f", 0.7952, 0, 0.5], ["H", "6g", 0.0968, 0.4229, 0.0984], ["H", "6g", 0.1097, 0.7759, 0.5286], ["Br", "2d", "1/3", "2/3", 0.4447]], "relaxed_in": "r²SCAN+rVV10", "starting_structure": "a measured one from the Crystallography Open Database"}, "values": {"host_band_gap_eV": 5.37, "stable_charges": [1, -1], "transition_levels": [{"charges": "+1/-1", "above_valence_band_eV": 3.58, "below_conduction_band_eV": 1.79}]}, "ground_state": {"method": "r²SCAN+rVV10", "program": "our DFT code", "energy_above_hull_meV_per_atom": 0, "magnetic_order": "none"}, "notes_on_the_results": {"notes": ["VASP then ran HSE06 on two of the defect's structures and on the perfect cell, with the atoms held. Those are the states that were stable in r²SCAN or might become so, and the hybrid hasn't tested any other charge. The valence-band top is the perfect cell's highest level, moved by r²SCAN's step from its k-point to the true top, and the gap of 5.4 eV is HSE06's by our DFT code.", "As the Fermi level rises through the gap, the defect's charge goes from +1 to −1. (+1/−1) lies 3.58 eV above the valence-band top and 1.79 eV below the conduction-band bottom. It takes more than one electron at once (negative U), and there the charge 0 lies 1.65 eV higher by a hydrogen-like estimate.", "Counting from the valence-band top, the study from r²SCAN+rVV10's energies, in the same gap, has (+1/−1) at 3.42 eV.", "At a charge of +1, it has 9 O at 2.34 to 2.43 Å, where Ca had 9 O at 2.43 to 2.56 Å. At a charge of −1, it has 8 O at 2.12 to 2.67 Å, where Ca had 9 O at 2.43 to 2.56 Å (of which 1 O is now 3.71 Å away), and lies 0.4 Å off the site, and 2 H atoms have moved 2.0 to 2.1 Å off their sites.", "Where this defect's charge is −1, an atom has left its site, or a carrier lies some way off, so the defect has no clear centre. The size correction's point charge is then put at whichever of several places, among the defect's parts, makes the correction largest. One point charge describes so extended a defect only roughly, so that energy and its levels are less sure.", "The 4f electrons of Tm are held in the core, so any band edge, level or trapping that they would bring is left out. At a charge of −1 each of the search's usual starting structures that settled in PBEsol left the extra electrons in its conduction band, which lies too low, or just below it, in an orbital that reaches far from the defect. In the perfect supercell, the best of nine other k-points puts the lowest empty level 0.64 eV higher than the usual one does. So four distorted starting structures were relaxed again at that k-point, whose total energies can't be set against the usual one's. At least one such relaxation didn't settle, and is left out. The lowest structure that kept those electrons localised was relaxed in r²SCAN+rVV10 at the usual k-point, and kept them there too. In that structure two of the host's protons have left their O atoms and taken both electrons, and are now an H₂ molecule, 0.74 Å long. So the charge of −1 sets in at the Fermi level at which the host is chemically reduced beside the defect, and not at that of an orbital in the gap. The change of zero-point energy is left out, and no barrier was calculated, so the unreacted donor may persist.", "HSE06 often makes so wide a gap too narrow, by a few tenths of an eV or, in the widest, by over 2 eV, so levels may lie further from one edge or both than is given, and one just inside the true gap may be missed.", "The remaining notes are on the crystal's structure and ground state.", "Its volume ends 5% smaller than in the measured structure from which it began. The calculation leaves out thermal and zero-point expansion."]}, "run_times": {"this_property": ["Our DFT code, r²SCAN single point, 2 runs (21 atoms): 8 s (45 k-points) and 10 s (250 k-points) on 4 vCPUs (AMD EPYC).", "Our DFT code, r²SCAN single point with band energies (21 atoms, 45 k-points, bands at 71 k-points): 7 s on 16 vCPUs (AMD EPYC).", "Our DFT code, r²SCAN single point with band energies (21 atoms, 45 k-points, bands at 4 k-points): 9 s on 4 vCPUs (AMD EPYC).", "Our DFT code, HSE06 single point (21 atoms, 36 k-points): 20 s on 16 vCPUs (Intel Xeon).", "Our DFT code, r²SCAN single point with band energies (21 atoms, 128 k-points, bands at 4 k-points): 12 s on 4 vCPUs (AMD EPYC).", "Our DFT code, r²SCAN DFPT Γ-point phonons, permittivity and Born charges with their ground state (21 atoms, 45 k-points, further k-points of its own for the field's response): 29 s on 16 vCPUs (AMD EPYC).", "pydefect, finite-size charge corrections, 14 runs: 2 to 4 s each on 4 vCPUs, summing to 43 s.", "Its runs, timed or not, include those on the perfect crystal, and the semilocal search for the defect's structures."]}}